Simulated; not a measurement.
{"formula": "BaSr4Au2O8", "space_group": "I4/mmm", "property": "point defect", "of": {"defect": "O vacancy"}, "method": {"name": "HSE06 supercell at one k-point, with the atoms held where r²SCAN left them after a search in PBEsol, and corrected for its size", "program": "VASP 6.6.1, with our DFT code for the band gap and the permittivities, and pydefect 0.10.1 for the correction", "known_error": "Seven anion vacancies' levels were 0.5 eV from measured ones on average."}, "notes": ["Charges from +2 to 0 were calculated, in a supercell of 60 atoms whose images lie 10.7 Å apart. There, at one mean-value k-point, away from Γ, VASP relaxed six defect structures with PBEsol, and then, with r²SCAN, the best at each charge that the defect held. A relaxation stops, often at its first step in the second functional, once it is predicted to gain under 4 meV more in the first or 8 meV in the second, and that gain is counted. One that runs out of steps may have up to 50 meV left. The size correction (after Kumagai and Oba) uses a static permittivity of 12.4 to 13.4 by axis.", "The remaining notes are on the crystal's structure and ground state.", "In our tests on compounds of Rh, Ir, Pd, Pt or Au with oxygen or a halogen, the gap in r²SCAN was typically 30 to 50% narrower than HSE06's, which may itself be too wide."], "caution": "Some of these results are doubtful; see the notes after them.", "values": {"host_band_gap_eV": 3.02, "stable_charges": [2, 1, 0], "further_charges_may_be_stable": true, "transition_levels": [{"charges": "+2/+1", "above_valence_band_eV": 0.16, "below_conduction_band_eV": 2.86}, {"charges": "+1/0", "above_valence_band_eV": 1.32, "below_conduction_band_eV": 1.69}]}, "structure": {"cell": {"a": 8.434, "c": 6.584}, "sites": [["Ba", "2a", 0, 0, 0], ["Sr", "8h", 0.2784, 0.2784, 0], ["Au", "4d", 0, 0.5, 0.25], ["O", "16n", 0, 0.2603, 0.2432]], "relaxed_in": "r²SCAN", "starting_structure": "a calculated one, made by putting other elements into a structure from the Materials Project or the Crystallography Open Database and relaxing it with the learned potential PET-OMat"}, "ground_state": {"method": "r²SCAN", "program": "our DFT code", "energy_above_hull_meV_per_atom": 0, "magnetic_order": "none"}, "notes_on_the_results": {"notes": ["VASP then ran HSE06 on three of the defect's structures and on the perfect cell, with the atoms held. Those are the states that were stable in r²SCAN or might become so, and the hybrid hasn't tested any other charge. The valence-band top is the perfect cell's highest level, moved by r²SCAN's step from its k-point to the true top, and the gap of 3.0 eV is HSE06's by our DFT code. These values leave out spin–orbit coupling, which narrows the ground state's gap by 0.04 eV.", "As the Fermi level rises through the gap, the defect's charge goes from +2 to +1, then 0. (+2/+1) lies 0.16 eV above the valence-band top and 2.86 eV below the conduction-band bottom. (+1/0) lies 1.32 eV above the valence-band top and 1.69 eV below the conduction-band bottom. No negative state was found to be stable in the gap.", "Counting from the valence-band top, the study from r²SCAN's energies, in the same gap, has (+2/+1) at 0.35 eV; (+1/0) at 1.37 eV.", "At a charge of +2, its nearest Au (at first 2.02 Å away) moves about 0.05 Å outwards. At a charge of +1, with one unpaired electron and 83% of the atoms' spin on one O and one Au, its nearest Au (at first 2.02 Å away) moves about 0.1 Å inwards. At a charge of 0, its nearest Au (at first 2.02 Å away) moves about 0.25 Å inwards.", "At a charge of +2, HSE06 leaves a force of 0.8 eV/Å, net of any in the perfect cell, on an atom, so that state might gain up to some tenths of an eV by relaxing.", "No run was made at a negative charge, since the search stops where PBEsol shows no level of the defect's own for more electrons, so such a state isn't ruled out. That near the valence-band top, and at so high a charge, (+2/+1) may not lie in the gap at all, given the error of the correction for the cell's size.", "In the study in r²SCAN, the last hole at a charge of +2 is bound hardly more deeply, if at all, than one that traps itself in the perfect crystal, which gains perhaps 0.27 eV with its self-interaction avoided. So it may belong or pass to the host, and that charge may not be stable. HSE06 often makes so wide a gap too narrow, by a few tenths of an eV or, in the widest, by over 2 eV, so levels may lie further from one edge or both than is given, and one just inside the true gap may be missed."]}, "run_times": {"this_property": ["Our DFT code, r²SCAN single point (15 atoms, 45 k-points): 9 s on 4 vCPUs (Intel Xeon).", "Our DFT code, HSE06 single point with band energies (15 atoms, 45 k-points, bands at 1 k-point): 44 s on 16 vCPUs (AMD EPYC).", "Our DFT code, r²SCAN single point with band energies (15 atoms, 5×5×5 k-mesh, bands at 4 k-points): 12 s on 4 vCPUs (Intel Xeon).", "Our DFT code, r²SCAN DFPT Γ-point phonons, permittivity and Born charges with their ground state (15 atoms, 4×4×4 k-mesh, further k-points of its own for the field's response): 43 s on 16 vCPUs (AMD EPYC).", "pydefect, finite-size charge corrections, 9 runs: 2 to 3 s each on 4 vCPUs (AMD EPYC), summing to 19 s.", "Its runs, timed or not, include those on the perfect crystal, and the semilocal search for the defect's structures."]}}